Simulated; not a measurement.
{"formula": "Zr3CBiN", "space_group": "P-3m1", "property": "electric field gradients and quadrupole couplings", "method": {"name": "r²SCAN", "program": "dft", "known_error": "In our tests on 74 crystals, 83 quadrupole couplings of various elements lay typically 10% from the measured ones, and within 25% four times in five, though small ones can be far off."}, "notes": ["The gradients are for atoms at rest. Vzz is the tensor's principal value of largest size. A coupling is the size of eQVzz/h, for the isotope's tabulated quadrupole moment Q (Stone, IAEA, INDC(NDS)-0833, 2021, and for Bi arXiv:2503.19488). A site's number counts its element's sites in the structure's order. The gradients are calculated with harder PAW data than usual, which can change the gradients at elements other than Bi by about a tenth.", "Spin–orbit coupling is left out, which can move the gradients at and beside Bi. In our tests it moved some heavy elements' by next to nothing, and Bi's in Bi₂Se₃ by over half."], "caution": "Some of these results are doubtful; see the notes after them.", "values": {"sites": {"Zr1": {"Vzz_1e21_V_per_m2": 1.52, "asymmetry": 0.0, "isotope": "91Zr", "quadrupole_coupling_size_MHz": 6.46, "highest_NQR_line_MHz": 1.94}, "Zr2": {"Vzz_1e21_V_per_m2": null}, "Zr3": {"Vzz_1e21_V_per_m2": 3.92, "asymmetry": 0.0, "isotope": "91Zr", "quadrupole_coupling_size_MHz": 16.7, "highest_NQR_line_MHz": 5.0}, "Zr4": {"Vzz_1e21_V_per_m2": 4.77, "asymmetry": 0.0, "isotope": "91Zr", "quadrupole_coupling_size_MHz": 20.3, "highest_NQR_line_MHz": 6.08}, "C": {"Vzz_1e21_V_per_m2": 0.49, "asymmetry": 0.0}, "Bi": {"Vzz_1e21_V_per_m2": -51.4, "asymmetry": 0.0, "Vzz_axis": "along c", "isotope": "209Bi", "quadrupole_coupling_size_MHz": 525, "highest_NQR_line_MHz": 87.5}, "N": {"Vzz_1e21_V_per_m2": -0.49, "asymmetry": 0.0, "isotope": "14N", "quadrupole_coupling_size_MHz": 0.241, "highest_NQR_line_MHz": 0.181}}}, "structure": {"cell": {"a": 3.396, "c": 19.703}, "sites": [["Zr", "1a", 0, 0, 0], ["Zr", "1b", 0, 0, 0.5], ["Zr", "2d", "1/3", "2/3", 0.1247], ["Zr", "2d", "1/3", "2/3", 0.3707], ["C", "2d", "1/3", "2/3", 0.571], ["Bi", "2c", 0, 0, 0.2467], ["N", "2d", "1/3", "2/3", 0.9347]], "relaxed_in": "r²SCAN", "starting_structure": "a calculated one from the Open Quantum Materials Database"}, "ground_state": {"method": "r²SCAN", "program": "dft", "energy_above_hull_meV_per_atom": 110, "magnetic_order": "none"}, "notes_on_the_results": {"notes": ["In 10²¹ V/m², Vzz comes out as +0.08 (asymmetry 0.00) at Zr2. That isn't given as a value, since it changes much with the k-points.", "By Löwdin's projections, Bi's p orbital along the axis of Vzz holds 1.33 electrons, and the two across it 1.09 each on average. These counts move charge from anions to cations, so they compare only between sites with like neighbours, and to about 0.03 electron. In our tests such counts followed large changes of a gradient, but not always those of about 10%.", "At Zr1, Zr3, Zr4, C and N, a coarser mesh of k-points may change the gradient by up to a quarter, or by 0.04 × 10²¹ V/m² where it is small."]}, "run_times": {"this_property": ["r²SCAN single point with electric field gradients (12 atoms, 1,444 k-points, 800 eV cutoff): 34 s on 16 vCPUs (AMD EPYC).", "r²SCAN single point with electric field gradients (12 atoms, 450 k-points, 800 eV cutoff): 25 s on 4 vCPUs (AMD EPYC).", "r²SCAN single point (12 atoms, 450 k-points): 20 s on 4 vCPUs (AMD EPYC).", "Together these used 12 vCPU-minutes."]}}